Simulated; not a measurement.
{"formula": "In2O3", "space_group": "R-3c", "property": "core-level shift in X-ray photoemission", "of": {"line": "In 3d", "reference": "indium, in space group 139"}, "method": {"name": "r²SCAN without spin–orbit coupling, with a core electron taken out of one atom in a supercell of 80 atoms, and the valence electrons relaxed (ΔSCF). Our own script subtracts the reference crystal's result", "program": "VASP 6.6.1, with our DFT code and pydefect 0.10.1 for a charged supercell's images", "known_error": "In our tests on 16 lines of oxides with a gap, 11 shifts were 0.4 to 1.5 eV above the measured ones, by 1.1 on average, and the others, which were Ti's and those of the narrow-gap Bi₂O₂Se, were up to 0.8 below them."}, "notes": ["The hole leaves the supercell charged. The screening part includes a correction of +0.46 eV for its periodic images, with the electrons' permittivity of 4.3 to 4.5 that our DFT code gives in r²SCAN.", "Counted from the valence band's top, as the known error's measurements of such crystals are too, a shift tells as much of that top as of the atom's charge. Counted from the Fermi level, as most spectra are, the line would lie higher by up to that top's real distance from the conduction band. The top is r²SCAN's, whose error differs between kinds of state, so a small shift between two crystals with unlike tops may be the functional's.", "A positive shift is a higher binding energy than the reference's. The initial-state part is from the level's depth in the ground state, and the screening part is positive where the hole is screened less well than in the reference. Satellites, vibrations and surfaces are left out.", "The level's depth is from the crystal's own cell, and the screening part from two runs of the supercell with the same settings, with the hole and without. There the hole's atom is a species of its own, and the others may have softer PAW files.", "The reference was calculated at its measured structure.", "The remaining notes are on the crystal's structure and ground state.", "The measured crystal that matches it was made under high pressure, and may be only metastable at normal pressure.", "A real form can lie above another if it is made at high pressure or temperature. DFT can also misrank two forms, as r²SCAN puts rutile above anatase, and hcp Co above bcc.", "The gap of an oxide of Zn, Cd, In or tetravalent Sn in r²SCAN is often half the real one."], "caution": "The crystal's structure or ground state is in some doubt; see the notes after the results.", "values": {"binding_energy_from_the_valence_band_top_eV": 442.25, "binding_energy_shift_eV": -1.65, "initial_state_part_eV": -3.32, "screening_part_eV": 1.67, "counted_from": "the valence band's top", "reference_counted_from": "the Fermi level"}, "structure": {"cell": {"a": 5.508, "c": 14.561}, "sites": [["In", "12c", 0, 0, 0.143], ["O", "18e", 0.2966, 0, 0.25]], "relaxed_in": "r²SCAN", "starting_structure": "a measured one from the Crystallography Open Database"}, "ground_state": {"method": "r²SCAN", "program": "our DFT code", "energy_above_hull_meV_per_atom": 21, "magnetic_order": "none"}, "notes_on_the_results": {"notes": ["The remaining notes are on the crystal's structure and ground state.", "The crystal lies 21 meV per atom above another structure of this formula, a measured one (COD 2310009) in space group Ia-3."]}, "run_times": {"this_property": ["Our DFT code, r²SCAN DFPT permittivity and Born charges with their ground state (10 atoms, 162 k-points, further k-points of its own for the field's response): 12 s on 16 vCPUs (AMD EPYC).", "pydefect, image-charge correction: 1 s on 4 vCPUs (AMD EPYC).", "Its runs, timed or not, include those on its reference."]}}